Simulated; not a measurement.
{"formula": "Sr2Au5Ga4", "space_group": "Fmmm", "property": "relaxed structure and formation energy", "method": {"name": "r²SCAN", "program": "our DFT code", "known_error": "On alloys and other crystals with few anions or none in our tests, it missed measured formation enthalpies by 0.05 eV per atom and volumes by 1.5% on average. Its competing phases and elements may have used any of our builds. Put on one zero, their energies agreed within 0.13 meV per atom in nine of ten, but about one magnetic run in fifty ended in another state."}, "notes": ["A learned potential took the relaxation's first steps, and DFT finished it. No distortion of lower symmetry was looked for, except any that an order of spins or orbitals brings, so the crystal may be unstable against one.", "The values with spin–orbit coupling rest on a further run, with no atom moved. All the others leave it out. In our tests on six compounds, our DFT code and VASP differed by 0.01 eV per atom on average in the coupling's effect on the formation energy.", "The hull is built from a list of measured and predicted phases of these elements, in the same method. Most of those were relaxed by a learned potential and then loosely by DFT, which in a few left the potential's cell as it was.", "In our tests the cohesive energies of 22 transition metals missed by 0.4 eV per atom on average, and a compound carries its elements' errors in proportion.", "The states at the Fermi level are averaged over about 0.1 eV.", "A label such as Au1 counts that element's sites, in the structure's order.", "The formation energy is relative to fcc Sr (ferromagnetic in r²SCAN, unlike the real metal; the moments lower that metal by about 8 meV per Sr atom), fcc Au and α-Ga.", "Our list of phases has no other structure of this formula, so none was compared."], "structure": {"cell": {"a": 6.116, "b": 10.245, "c": 15.305}, "sites": [["Sr", "8i", 0, 0, 0.3625], ["Au", "4a", 0, 0, 0], ["Au", "8e", 0.25, 0.25, 0], ["Au", "8f", 0.25, 0.25, 0.25], ["Ga", "16m", 0, 0.1552, 0.1303]], "relaxed_in": "r²SCAN", "before_relaxation": {"source": "a guess, made by putting other elements into a known structure and scaling its cell", "space_group": "Fmmm", "cell": {"a": 5.895, "b": 10.163, "c": 16.519}, "sites": [["Sr", "8i", 0, 0, 0.3584], ["Au", "4a", 0, 0, 0], ["Au", "8e", 0.25, 0.25, 0], ["Au", "8f", 0.25, 0.25, 0.25], ["Ga", "16m", 0, 0.1572, 0.1287]]}}, "values": {"formation_energy_eV_per_atom": -0.516, "energy_above_hull_meV_per_atom": 89, "cohesive_energy_eV_per_atom": 3.43, "band_gap_eV": 0.0, "states_at_fermi_level_per_eV_per_atom": 0.39, "unenhanced_sommerfeld_coefficient_mJ_per_K2_per_mol_of_atoms": 0.91, "density_g_per_cm3": 9.97, "volume_Å3_per_atom": 21.79, "magnetic_order": "none", "formation_energy_with_spin_orbit_eV_per_atom": -0.53, "band_gap_with_spin_orbit_eV": 0.0, "states_at_fermi_level_with_spin_orbit_per_eV_per_atom": 0.38, "dimensions_of_bonding": 3, "is_polar": false, "nearest_neighbours_Å": {"Au–Ga": 2.55, "Sr–Au": 3.44}, "neighbours": {"Sr": "10 Au (4 at 3.44, 4 at 3.65 and 2 at 3.71 Å), 8 Ga (4 at 3.45, 2 at 3.53 and 2 at 3.89 Å) and 1 Sr at 4.21 Å", "Au1": "4 Ga at 2.55 Å, 4 Au at 2.98 Å and 4 Sr at 3.71 Å [icosahedron]", "Au2": "4 Ga at 2.69 Å, 4 Au (2 at 2.98 and 2 at 3.06 Å) and 4 Sr at 3.65 Å", "Au3": "4 Ga at 2.58 Å, 2 Au at 3.06 Å and 4 Sr at 3.44 Å", "Ga": "5 Au (1 at 2.55, 2 at 2.58 and 2 at 2.69 Å), 1 Ga at 3.18 Å and 4 Sr (2 at 3.45, 1 at 3.53 and 1 at 3.89 Å) [2 more Ga at 3.62 Å]"}, "lowest_mixture_of_other_formulas": [{"formula": "SrAu2Ga2", "space_group": "P4/nmm", "share_of_atoms": 0.455, "formation_energy_eV_per_atom": -0.64, "structure_is_from": "the Materials Project"}, {"formula": "Sr2Au6Ga3", "space_group": "R-3c", "share_of_atoms": 0.333, "formation_energy_eV_per_atom": -0.605, "structure_is_from": "the Materials Project"}, {"formula": "SrAu3Ga3", "space_group": "Pmmn", "share_of_atoms": 0.212, "formation_energy_eV_per_atom": -0.53, "structure_is_by_analogy": true}], "energy_above_that_mixture_meV_per_atom": 89}, "notes_on_the_results": {"notes": ["No lower state came from starting with parallel spins."]}, "run_times": {"relaxation_and_ground_state": ["The learned potential PET-MAD, first guess at the structure, which DFT may not use (11 atoms): 15 s on 4 vCPUs (AMD EPYC).", "Our DFT code, r²SCAN single point, 5 runs (11 atoms): from 13 s (135 k-points, light settings) to 34 s (384 k-points) on 4 vCPUs (Intel Xeon), summing to 1.9 min.", "Our DFT code, r²SCAN relaxation, 2 runs (11 atoms): 17 s (192 k-points, 6 steps) and 17 s (384 k-points, 5 steps) on 16 vCPUs.", "Our DFT code, r²SCAN single point with band energies (11 atoms, 192 k-points, bands at 198 k-points): 37 s on 16 vCPUs (Intel Xeon).", "Our DFT code, r²SCAN single point with density of states (11 atoms, 5×5×5 k-mesh, 10×10×10 k-mesh for the density of states): 35 s on 16 vCPUs (Intel Xeon).", "Our DFT code, r²SCAN+SOC single point with density of states (11 atoms, 5×5×5 k-mesh, 10×10×10 k-mesh for the density of states): 79 s on 16 vCPUs (Intel Xeon).", "Together these used 58 vCPU-minutes."]}}